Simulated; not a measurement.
{"formula": "LiAgPb2F6", "space_group": "R-3", "property": "refractive index and optical absorption", "method": {"name": "r²SCAN by independent particles, moved to HSE06's gap, without excitons, local fields, phonons or spin–orbit coupling", "program": "dft", "known_error": "In our tests on 54 crystals with direct gaps over 1.2 eV, it missed the refractive index measured below the gap by 3% on average, while Abbe numbers were about a quarter too high, and absorption near the edge was often only half the measured."}, "notes": ["If p, d or f levels of Pb form a band edge, spin–orbit coupling mixes them, which can brighten a weak or forbidden transition, though not one that parity forbids, and can shrink the spread between polarisations.", "The onsets share the error of HSE06's gap. In our tests on ten halides of Tl or Pb, HSE06 without spin–orbit coupling missed the measured gap by 0.3 eV on average, either way.", "In our tests on five halides of Tl or Pb, HSE06's gap with the coupling was 0.4 to 1.0 eV narrower than the measured one.", "Coordinates of k are in the reciprocal axes of the conventional cell.", "The remaining notes are on the crystal's structure and ground state.", "r²SCAN puts Cu's and Ag's filled d levels too high, so such a compound's gap is typically 1 to 2 eV too narrow, and can close.", "With spin–orbit coupling a gap in r²SCAN is usually too narrow, so it needn't be nearer the real one than the gap without."], "caution": "Some of these results are doubtful; see the notes after them.", "values": {"refractive_index_at_long_wavelengths": 1.77, "electronic_permittivity": 3.12, "refractive_index_at_589_nm": 1.8, "refractive_index_at_589_nm_by_polarisation": {"across c": 1.78, "along c": 1.83}, "birefringence_at_long_wavelengths": 0.041, "birefringence_at_589_nm": 0.046, "abbe_number": 39, "onset_of_direct_absorption_at_1_per_μm_eV": 5.23, "onset_above_band_gap_eV": 0.22, "onset_of_direct_absorption_at_10_per_μm_eV": 6.08, "direct_absorption_at_589_nm_per_μm": 0, "efficiency_of_an_ideal_solar_cell_0.5_μm_thick_by_direct_absorption_percent": 0.0}, "structure": {"cell": {"a": 6.245, "c": 13.021}, "sites": [["Li", "3a", 0, 0, 0], ["Ag", "3b", 0, 0, 0.5], ["Pb", "6c", 0, 0, 0.2324], ["F", "18f", 0.0329, 0.2672, 0.0961]], "relaxed_in": "r²SCAN", "starting_structure": "a calculated one from the Alexandria database"}, "ground_state": {"method": "r²SCAN", "program": "dft", "energy_above_hull_meV_per_atom": 30, "magnetic_order": "none"}, "notes_on_the_results": {"notes": ["Every transition is moved up by 1.34 eV, which makes the least direct gap 5.03 eV, as in HSE06. That is also its band gap, to within 0.02 eV.", "The transition across r²SCAN's least direct gap, at the zone-boundary point k = (0, 0.5, 1), is forbidden or nearly so: its Kane energy 2|p|²/m is under 0.01 eV. The first transition at that point whose mean Kane energy is 1 eV or more lies 1.29 eV higher.", "Some polarisation reaches 1 per μm at 5.21 eV, and at 5.48 eV all of them do, a spread of 0.27 eV. By axis, it is first reached at 5.21 eV across c and 5.48 eV along c.", "Up to 12 eV, the mean ε₂, smoothed by 0.1 eV, has peaks of 3.9 at 8.2 eV and 3.7 at 9.6 eV.", "Spin–orbit coupling, which is left out, narrows the least direct gap by 0.28 eV, and may move the onsets by as much.", "The remaining notes are on the crystal's structure and ground state.", "The crystal's relaxation began in space group P-1 with 10 atoms in the primitive cell, and ended within 0.03 Å of the higher symmetry of space group R-3."]}, "run_times": {"this_property": ["HSE06 single point with band energies (10 atoms, 50 k-points, bands at 3 k-points): 14 s on 16 vCPUs (Intel Xeon).", "r²SCAN single point with independent-particle optics (10 atoms, 5×5×5 k-mesh, 78 bands, k·p interpolation between the k-points): 28 s on 4 vCPUs (Intel Xeon).", "r²SCAN single point with independent-particle optics (10 atoms, 5×5×5 k-mesh, 1 k-point for the optics, 19 empty bands): 12 s on 4 vCPUs (Intel Xeon).", "Together these used 6.4 vCPU-minutes."]}}